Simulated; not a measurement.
{"formula": "TiTaMo", "space_group": "C2/m", "property": "plasma frequency and Fermi velocity", "method": {"name": "r²SCAN", "program": "The DFT code and BoltzTraP2 26.3.1", "known_error": "In our tests on 28 metals, its plasma frequencies missed the measured ones by 13% in the median and were mostly too high, most of all in the magnets Fe and FeSn, at 1.7 and 2.6 times the measured."}, "notes": ["BoltzTraP2 interpolated the bands from 1598 irreducible k-points. The sums over the Fermi surface are at 300 K, without spin–orbit coupling. The plasma frequency is Drude's, unscreened. All electrons are taken to have one mean free path λ, which isn't calculated. Correlations that make electrons heavier are left out."], "structure": {"cell": {"a": 9.747, "b": 4.486, "c": 5.582, "beta": 124.79}, "sites": [["Ti", "4i", 0.0193, 0, 0.2653], ["Ta", "4i", 0.3258, 0, 0.8976], ["Mo", "4i", 0.3398, 0, 0.4148]], "relaxed_in": "r²SCAN", "starting_structure": "a calculated one from the Open Quantum Materials Database"}, "values": {"plasma_frequency_eV": 4.08, "rms_fermi_velocity_1e5_m_per_s": 3.45, "resistivity_times_mean_free_path_1e-16_ohm_m2": 11.3, "lowest_plasma_frequency_eV": 3.69, "highest_plasma_frequency_eV": 4.58, "resistivity_times_mean_free_path_along_best_axis_1e-16_ohm_m2": 9.21, "resistivity_times_mean_free_path_along_worst_axis_1e-16_ohm_m2": 14.1}, "ground_state": {"method": "r²SCAN", "program": "dft", "energy_above_hull_meV_per_atom": 7, "magnetic_order": "none"}, "notes_on_the_results": {"notes": ["The plasma frequency is 4.58 eV at 12° from c, 3.93 along b and 3.69 at 12° from the normal to the bc plane, with a root mean square of 4.08. On their own k-mesh, these sums have 0.89 states per eV and atom at the Fermi level.", "The resistivity times λ is 9.21 × 10⁻¹⁶ Ω m² at 14° from c, 11.7 along b and 14.1 at 14° from the normal to the bc plane, with a harmonic mean of 11.3."]}, "run_times": {"this_property": ["r²SCAN single point with band energies, 3 runs (6 atoms, 480 k-points): from 15 s (bands at 209 k-points) to 21 s (bands at 320 k-points) on 4 vCPUs, summing to 53 s.", "r²SCAN single point with band energies, 2 runs (6 atoms, 480 k-points): 12 s (bands at 1,598 k-points) and 13 s (bands at 320 k-points) on 16 vCPUs (AMD EPYC).", "BoltzTraP2, band interpolation and Boltzmann transport, 3 runs (6 atoms, 6 bands): from 4 s (209 irreducible k-points) to 13 s (1,598 irreducible k-points) on 4 vCPUs (AMD EPYC), summing to 23 s.", "Together these used 12 vCPU-minutes."]}}